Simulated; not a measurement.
{"formula": "NaGdSe2", "space_group": "R-3m", "property": "altermagnetism and spin splitting", "method": {"name": "r²SCAN+rVV10", "program": "dft", "known_error": "Its classing of a given order agreed with a second analysis for all 137 antiferromagnets in our tests, so it is as sure as the calculated order and structure."}, "notes": ["These values belong to the calculated collinear order, which may well not be the real one, and another order would have others.", "The remaining notes are on the crystal's structure and ground state.", "The gap in r²SCAN+rVV10 is typically 20 to 30% too narrow, by our tests.", "r²SCAN+rVV10 can choose the wrong magnetic order, or give one to a crystal that really has none."], "values": {"is_altermagnet": false, "largest_spin_moment_within_a_sphere_μB": 6.99}, "structure": {"cell": {"a": 4.155, "c": 20.582}, "sites": [["Na", "3a", 0, 0, 0], ["Gd", "3b", 0, 0, 0.5], ["Se", "6c", 0, 0, 0.2451]], "relaxed_in": "r²SCAN+rVV10", "starting_structure": "a calculated one from the Materials Project"}, "ground_state": {"method": "r²SCAN+rVV10", "program": "dft", "energy_above_hull_meV_per_atom": 0, "magnetic_order": "antiferromagnetic"}, "notes_on_the_results": {"notes": ["In the calculated order, spins are opposed in 2/3 of the Gd–Gd pairs at 4.15 Å. The real crystal's pattern can be another.", "It isn't an altermagnet, since a translation takes one spin's atoms to the other's, which makes the two spins' bands the same at every k-point. None of the orders that were searched is one."]}}